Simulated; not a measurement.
{"formula": "InAl7N8", "space_group": "Cm", "property": "a dopant's or impurity's charge states, levels and formation energy", "of": {"defect": "Zr on In's site"}, "series": ["Guests on In's site in InAl7N8 (Cm)", "Zr on In's site in different crystals"], "results": {"r²SCAN": {"method": {"name": "r²SCAN supercell at one k-point, searched from several starting structures in PBEsol, corrected for its size, and set against HSE06's band edges, with the energies of the states that are stable or nearly so from a larger supercell of 128 atoms", "program": "VASP 6.6.1 for the supercells and the alignment of the band edges, and our DFT code for the host's permittivities, gap in HSE06 and competing phases, with our own scripts for the search, the relaxations and the size correction", "known_error": "As it's run here, against 33 measured levels of 4d and 5d metals on a site (21 in Si or Ge), this method was 0.18 eV off on average, or 14% of the gap (35% at worst), and mostly too high, where guessing mid-gap is 26% off. Any that it didn't find in the gap (5) count as at its edge. That passed our mark. As it's run here, 16 levels of single donors were 0.12 eV from measured ones on average, or 39% of their mean depth. It gave no value for 4 more, which may be the harder ones. The tests of the method as it's run here weren't blind: the calculation, and our rules for which values count, were refined after results on those cases had been seen, though nothing was fitted to them. With earlier builds and no larger supercell, a blind test missed our pass mark on 20 donors, whose depths were 0.15 eV from measured ones on average (75% of the mean depth). Formation energies were checked only for 8 interstitial 3d metals in Si, and were 0.43 eV (16%) from measured ones on average, and mostly too low.", "formation_energies": "They are VASP's, all raised by 0.03 eV, which is our DFT code's difference from it on single points at a charge of +1, each with its own elements. That is because VASP's PAW files here are lighter."}, "values": {"host_band_gap_in_HSE06_eV": 4.53, "stable_charges": [1, 0], "further_charges_may_be_stable": true, "transition_levels": [{"charges": "+1/0", "rests_on": "the carrier's orbital in the distorted cell without it, which avoids self-interaction", "above_valence_band_eV": 4.18, "below_conduction_band_eV": 0.35, "kind": "electron localised at the defect"}], "formation_energy_with_fermi_level_at_valence_band_top_eV": {"+1": -1.52, "0": 2.66}, "formation_energy_with_fermi_level_in_mid_gap_eV": 0.75, "growth_for_these_energies": {"chemical_potentials_from_elements_at_0_K_eV": {"Zr": -3.96, "In": 0.0}, "in_equilibrium_with": ["the phases into which the crystal would decompose, in its place", "elemental In", "solid InN from the Materials Project", "solid Zr₃N₄ from the Materials Project"]}, "unpaired_electrons": {"+1": 0, "0": 1}, "capture_of_a_carrier": {"charge_before": 0, "captures": "hole", "zero_phonon_line_eV": 4.18, "relaxation_energy_eV": 0.68, "mean_phonon_energy_meV": 84, "huang_rhys_factor": 8.1, "classical_barrier_to_nonradiative_capture_eV": 4.47, "emission_peak_if_radiative_eV": 3.5, "emission_width_at_300_K_eV": 0.59}}, "bader_charges": {"method": "Bader's partition of r²SCAN's density in our DFT code, on VASP's structures and spins, in units of e. They are usually much smaller than formal charges.", "by_the_cell's_charge": {"+1": {"guest": 2.3, "atom_that_it_replaces": 1.54, "nearest_neighbours": [{"element": "N", "count": 4, "mean_charge": -2.26, "in_the_perfect_crystal": -2.27}]}}}, "second_code": {"method": "Our DFT code repeated the stable states in r²SCAN as single points on VASP's structures and spins, with its own PAW files and its own energies of the elements. It then searched each for a lower electronic state, with the spin free and the atoms held. The structures, the band edges, any change in a larger supercell and any hydrogen-like estimate are taken from the first calculation, so those aren't checked. For a localised carrier only the closed shell at its structure was repeated, since its energy is taken from that.", "levels_above_valence_band": {"(+1/0)": {"VASP_eV": 4.18, "dft_eV": 4.21, "difference_as_percent_of_the_gap": 0.5}}, "formation_energy_from_the_elements_in_mid_gap": {"VASP_eV": -3.24, "dft_eV": -3.21, "difference_as_percent": 1.0}, "search_by_charge": {"+1": "It found no state more than 0.05 eV lower."}}}, "HSE06": {"method": {"name": "HSE06 supercell at one k-point, with the atoms relaxed from where r²SCAN left them after a search in PBEsol, and corrected for its size, with r²SCAN's changes of energy in a larger supercell of 128 atoms", "program": "Our DFT code, after the semilocal runs in VASP 6.6.1, with our own scripts for the search, the relaxations and the size correction", "known_error": "As it's run here, against 33 measured levels of 4d and 5d metals on a site (21 in Si or Ge), this method was 0.12 eV off on average, or 10% of the gap (32% at worst), and mostly too high, where guessing mid-gap is 26% off. Any that it didn't find in the gap (6) count as at its edge. That passed our mark. As it's run here, 19 levels of single donors were 0.10 eV from measured ones on average, or 32% of their mean depth. It gave no value for 1 more, which may be the harder ones. The tests of the method as it's run here weren't blind: the calculation, and our rules for which values count, were refined after results on those cases had been seen, though nothing was fitted to them. With an earlier build of VASP, no larger supercell and the atoms held, a blind test missed our pass mark on 20 donors, whose depths were 0.13 eV from measured ones on average (59% of the mean depth)."}, "values": {"host_band_gap_eV": 4.54, "stable_charges": [1, 0], "further_charges_may_be_stable": true, "transition_levels": [{"charges": "+1/0", "above_valence_band_eV": null, "below_conduction_band_eV": null}]}}, "DD-RSH-CAM": {"method": {"name": "DD-RSH-CAM supercell at one k-point, with the atoms relaxed from where r²SCAN left them after a search in PBEsol, and corrected for its size, with r²SCAN's changes of energy in a larger supercell of 128 atoms", "program": "Our DFT code, after the semilocal runs in VASP 6.6.1, with our own scripts for the search, the relaxations and the size correction", "known_error": "As it's run here, against 31 measured levels of 4d and 5d metals on a site (21 in Si or Ge), this method was 0.17 eV off on average, or 13% of the gap (32% at worst), and mostly too high, where guessing mid-gap is 25% off. Any that it didn't find in the gap (6) count as at its edge. That passed our mark. It gave no value for 2 more. As it's run here, 20 levels of single donors were 0.15 eV from measured ones on average, or 50% of their mean depth, and mostly too deep. The tests of the method as it's run here weren't blind: the calculation, and our rules for which values count, were refined after results on those cases had been seen, though nothing was fitted to them. With an earlier build of VASP, no larger supercell and the atoms held, a blind test missed our pass mark on 17 donors, whose depths were 0.19 eV from measured ones on average (79% of the mean depth)."}, "values": {"host_band_gap_eV": 5.22, "stable_charges": [1, 0], "further_charges_may_be_stable": true, "transition_levels": [{"charges": "+1/0", "above_valence_band_eV": null, "below_conduction_band_eV": null}]}}}, "agreement": "The functionals r²SCAN, HSE06 and DD-RSH-CAM agree that this defect can turn positive (a donor level), and that it is stable at a charge of +1 and 0. A level counts here however deep it is, and needn't dope the crystal. Further charges may be stable in each. No level has a value in two of them. Levels that aren't settled in HSE06 and DD-RSH-CAM are left out of this comparison, and may differ more. These results aren't independent: the hybrids start from r²SCAN's structures and spins, or from each other's, and try no other charge, and r²SCAN takes HSE06's band edges.", "formation_energy_from_the_elements_in_mid_gap": {"about": "The guest comes from its element at 0 K, and any atom that it replaces returns to its own, so no compound limits their chemical potentials. The Fermi level is in the middle of HSE06's gap, and each method has its own lowest charge there. The elements have r²SCAN's structures and magnetic orders in each method, but for weak moments and moves worth under 0.05 eV, and any change that r²SCAN found in a larger supercell is added in each. Unless it's noted otherwise, the r²SCAN and rev-vdW-DF2 values are VASP's, shifted by our DFT code's difference from it on single points in r²SCAN. The HSE06 value comes from the same code and supercells as its levels, with no dispersion forces. The rev-vdW-DF2 value comes from single points in VASP on r²SCAN's structures and spins, at each charge within 0.5 eV of the lowest in r²SCAN. HSE06's and rev-vdW-DF2's formation energies haven't been checked against measurements. HSE06's value rests on elemental Zr, and a hybrid is poorly suited to a metal with partly filled d bands.", "r²SCAN": {"program": "VASP, shifted towards our DFT code", "charge": 1, "energy_eV": -3.21}, "HSE06": {"program": "our DFT code", "charge": 1, "energy_eV": -3.26, "by_charge_with_fermi_level_at_valence_band_top_eV": {"+1": -5.53}}, "rev-vdW-DF2": {"program": "VASP, shifted towards our DFT code", "charge": 1, "energy_eV": -3.13}, "agreement": {"on_the_sign": "they agree", "spread_eV": 0.13, "spread_as_percent_of_the_mean_size": 4}}, "explaining_quantities": {"about": "These are for the first supercell, and the charges that came out stable, except those whose energy is only an estimate. Each functional relaxes from the last one's structure, and stops once it's predicted to gain under 8 meV more (16 in r²SCAN, after its first step), so distances may be a few hundredths of an Å off its own minimum, or still the last one's. One k-point can split bonds that should be equal, by as much as 6% for a soft centre in a narrow gap, and so a splitting of that size doesn't show a real distortion. A guest's move off its site may be false too. Orbitals are Kohn–Sham ones at the supercell's one k-point, which misses the band edges, and count from that functional's own valence-band top with no correction for the cell's charge, so they aren't transition levels. The nearest atoms needn't all be bonded.", "host_band_edges_on_r²SCAN's_structure_with_the_mean_potentials_aligned": {"r²SCAN": {"valence_band_top_eV": 0.0, "conduction_band_bottom_eV": 3.81}, "HSE06": {"valence_band_top_eV": -0.63, "conduction_band_bottom_eV": 3.9}}, "host_static_permittivity_in_r²SCAN_principal_values": [8.3, 8.3, 9.5], "r²SCAN": {"moments_and_shares": "within VASP's atomic spheres", "nearest_atoms_of_the_replaced_atom_Å": {"N": [2.08, 2.08, 2.09, 2.11]}, "by_charge": {"+1": {"nearest_atoms_Å": {"N": [2.03, 2.03, 2.04, 2.07]}, "guest_off_its_site_Å": 0.05, "largest_move_of_a_host_atom_Å": 0.09, "the_cell's_moment_μB": 0, "highest_filled_orbital": {"eV": -0.2, "percent_on_the_guest": 0}, "lowest_empty_orbital": {"eV": 4.51, "percent_on_the_guest": 68}}, "0": {"nearest_atoms_Å": {"N": [2.05, 2.06, 2.13, 2.19]}, "guest_off_its_site_Å": 0.14, "largest_move_of_a_host_atom_Å": 0.07, "percent_of_the_trapped_carrier_on_the_guest": 79}}}, "HSE06": {"moments_and_shares": "Hirshfeld's and Voronoi's, in our DFT code", "nearest_atoms_of_the_replaced_atom_Å": {"N": [2.08, 2.08, 2.08, 2.11]}, "by_charge": {"+1": {"no_atom_moved_in_this_functional": true, "nearest_atoms_Å": {"N": [2.02, 2.02, 2.03, 2.06]}, "guest_off_its_site_Å": 0.05, "largest_move_of_a_host_atom_Å": 0.09, "the_cell's_moment_μB": 0, "highest_filled_orbital": {"eV": -0.21, "percent_on_the_guest": 0}, "lowest_empty_orbital": {"eV": 5.36, "percent_on_the_guest": 24}}}}, "DD-RSH-CAM": {"moments_and_shares": "Hirshfeld's and Voronoi's, in our DFT code", "nearest_atoms_of_the_replaced_atom_Å": {"N": [2.08, 2.08, 2.08, 2.11]}, "by_charge": {"+1": {"nearest_atoms_Å": {"N": [2.01, 2.01, 2.02, 2.05]}, "guest_off_its_site_Å": 0.05, "largest_move_of_a_host_atom_Å": 0.1, "the_cell's_moment_μB": 0, "highest_filled_orbital": {"eV": -0.21, "percent_on_the_guest": 0}, "lowest_empty_orbital": {"eV": 6.18, "percent_on_the_guest": 6}}}}}, "structure": {"host": {"relaxed_in": "r²SCAN", "relaxed_by": "our DFT code", "cell": {"a": 10.17, "b": 6.315, "c": 7.464, "beta": 132.77}, "sites": [["In", "2a", 0, 0, 0], ["Al", "2a", 0.0872, 0, 0.6678], ["Al", "2a", 0.5008, 0, 0.0076], ["Al", "2a", 0.5767, 0, 0.6676], ["Al", "4b", 0.2497, 0.2528, 0.5039], ["Al", "4b", 0.3373, 0.2498, 0.1753], ["N", "2a", 0.2086, 0, 0.0022], ["N", "2a", 0.277, 0, 0.6695], ["N", "2a", 0.6919, 0, 0.0059], ["N", "2a", 0.7506, 0, 0.6437], ["N", "4b", 0.0273, 0.2674, 0.1858], ["N", "4b", 0.439, 0.2528, 0.5054]], "starting_structure": "an ordered model of a disordered alloy, made by putting other elements into a structure from the Materials Project or the Crystallography Open Database and relaxing it with the learned potential PET-OMat"}, "defect_in_r²SCAN": {"supercell_vectors_Å": [[-5.07, 6.315, 5.478], [5.07, 6.315, -5.478], [-5.1, 6.315, -5.481]], "the_16_nearest_atoms_from_the_guest_by_charge_Å": {"+1": [["N", -0.6, 1.66, 0.99], ["N", -0.6, -1.66, 0.99], ["N", -0.67, 0.0, -1.93], ["N", 2.07, 0.0, 0.01], ["N", -3.08, 0.0, 0.03], ["Al", -2.52, 1.59, 0.96], ["Al", -2.52, -1.59, 0.96], ["Al", 0.03, 1.58, -2.74], ["Al", 0.03, -1.58, -2.74], ["Al", -2.59, 0.0, -1.84], ["Al", 0.03, 3.18, 0.03], ["Al", 0.03, -3.18, 0.03], ["Al", 2.59, 1.59, 0.96], ["Al", 2.59, -1.59, 0.96], ["Al", 2.62, 0.0, -1.84], ["Al", 0.04, 1.6, 2.78]], "0": [["N", -0.52, 1.73, 0.97], ["N", -0.52, -1.75, 0.96], ["N", -0.62, -0.01, -2.03], ["N", 2.19, -0.01, 0.01], ["N", -2.97, -0.01, -0.02], ["Al", -2.41, 1.59, 0.93], ["Al", -2.41, -1.61, 0.93], ["Al", -2.5, -0.01, -1.9], ["Al", 0.13, 1.61, 2.72], ["Al", 0.13, -1.62, 2.72], ["Al", 0.11, 1.54, -2.77], ["Al", 0.11, -1.57, -2.77], ["Al", 0.12, 3.19, -0.01], ["Al", 0.12, -3.2, -0.01], ["Al", 2.67, 1.56, 0.92], ["Al", 2.67, -0.01, -1.82]]}}}, "notes": {"on all the methods": ["Charges from +1 to −1 were calculated, in a supercell of 64 atoms whose images lie 9.8 Å apart. There, at one mean-value k-point, away from Γ, VASP relaxed 29 defect structures with PBEsol, and then, with r²SCAN, the best at each charge that the defect held. A relaxation stops, often at its first step in the second functional, once it is predicted to gain under 4 meV more in the first or 8 meV in the second (16 after its first step), and that gain is counted. One that runs out of steps may have up to 50 meV left. The size correction (after Kumagai and Oba) uses a static permittivity of 8.3 to 9.5 by axis. Of the structures in PBEsol, 16 began from random distortions, at charges of +1 and 0. Where PBEsol left other forms near the best there, the lowest few were relaxed in r²SCAN too. That stage found no clearly lower state that is counted.", "Only the nearest neighbours are listed, so longer bonds may be left out.", "Every value leaves out spin–orbit coupling, which in r²SCAN hardly changes the host's gap.", "The host was relaxed with its symmetry kept. On a coarser k-mesh that both codes took, VASP's gap with the supercell's PAW files differs from our DFT code's in HSE06 by −0.011 eV (−0.2%), and in DD-RSH-CAM by −0.041 eV (−0.8%). The conduction-band bottom is set by our DFT code's gap, so depths below it from VASP's cells would change by as much against VASP's own.", "DD-RSH-CAM's share of exact exchange comes from the electronic permittivity in r²SCAN, and wasn't made self-consistent. Fitted to the screening in the random-phase approximation on r²SCAN's bands, its inverse range is 1.43 Å⁻¹.", "The search can still miss a lower structure. In 91 settled defects of a random sample, twelve further random starting structures at each charge that they held lowered the least energy at some Fermi level by over 0.1 eV in 11, in r²SCAN's first supercell. The median of those falls was 0.4 eV (17% of the gap), and the largest 1.9 eV. Counting unstable charges too, 27 of 424 states fell by over 0.1 eV. This record's values include no such further random structures.", "To scale any error here, 0.1 eV is 2.2% of this crystal's gap in HSE06. The tests and other runs of ours that the methods' notes cite mostly used earlier builds of the programs."], "on r²SCAN": ["Aligned by the mean electrostatic potential, HSE06's valence-band top lies 0.63 eV below r²SCAN's, and its conduction-band bottom 0.09 eV above r²SCAN's, whose gap is 3.81 eV with the supercell's settings. Unless it is said below, a deep level stays put while those edges move, so its depth changes by that edge's shift.", "With r²SCAN, VASP also relaxed the states that are stable or nearly so in a larger supercell, of 128 atoms whose images lie 12.0 Å apart, and corrected them likewise. That changed their energies by +0.02 eV at +1 and +0.03 eV at 0 with the electron trapped. The results include those changes, while the structures and the relaxation that follows a capture are the first cell's. Any other charge takes the change of the nearest one that was repeated without a trapped carrier. Counting from the valence-band top, the first cell alone gave (+1/0) at 4.16 eV.", "At the level (+1/0) the electron is localised on a single Zr (one with 4 N neighbours). Its energy is taken from the orbital that it fills, in the distorted cell with that orbital empty, since r²SCAN would spread it out, and moves with the conduction-band bottom from r²SCAN to HSE06. It isn't known whether the defect can turn negative, since no starting structure put a second electron into the first one's distortion.", "At a charge of +1, it has 4 N at 2.03 to 2.07 Å, where In had 4 N at 2.08 to 2.11 Å. At a charge of 0 the defect has the localised electron. 79% of its orbital is on one Zr. The Zr's 4 bonds to N, of 2.03 to 2.07 Å, lengthen by between 0.03 and 0.12 Å.", "By these energies the crystal can't form from N₂ at 1000 K and 1 bar (−1.03 eV for N), so, of the growths that its competing phases allow, the one that needs the least of that gas is taken, whether or not it is the best. These energies put the crystal 45 meV per atom above its competing phases of other formulas, so it is taken as level with them, which narrows the chemical potentials' range or fixes them.", "At a charge of 0 the defect can capture a hole from the valence-band top, which frees 4.18 eV. The atoms then move, by 1.2 amu^½ Å in mass-weighted distance, and give 0.68 eV to phonons, so the emission peaks at 3.50 eV. Of that relaxation, 0.23 eV is the correction for the cell's size, mostly for the ions' polarisation beyond it. The motion and its forces are only those within the cell. By the forces that set off that motion, the phonons' mean energy is 84 meV, and so the Huang–Rhys factor is 8.1. That makes the band 0.57 eV wide at half its height in the cold, and 0.59 eV at 300 K. The two states' parabolas cross 4.5 eV up, which is the classical barrier to capture without light. Any error in HSE06's gap passes into these energies. Stiff modes rule the phonons' mean energy, so the Huang–Rhys factor is a lower bound. This isn't the light of a transition within Zr's own d or f shells, which wasn't calculated. In our tests of an earlier version of this method in GaN, emission peaks were 0.15 to 0.9 eV too low, or 4 to 26% of its gap.", "Where Zr has a partly filled d or f shell, its levels are less sure, since r²SCAN misplaces such a shell.", "With the Fermi level at the valence-band top, the formation energy is 8.36 eV at a charge of −1. By these runs that charge is never stable, and in a larger cell the defect may not keep it.", "With the Fermi level less than 1.52 eV above the valence-band top its energy is below zero, so it would form until it had pushed the Fermi level back.", "HSE06 often makes so wide a gap too narrow, by a few tenths of an eV or, in the widest, by over 2 eV, so levels may lie further from one edge or both than is given, and one just inside the true gap may be missed. The edges' error also passes into the formation energies of charged states, and of those with a shallow or localised carrier.", "The chemical potentials rest on energies at 0 K in r²SCAN, by our DFT code, of the elements, the host and any competing phases, each relaxed within its symmetry and searched for lower magnetic states in small cells. Those phases were picked from lists of known and predicted crystals by earlier calculations and learned potentials' estimates, so one may have been missed. Unmeasured cells that seem to be only the host with a little of the guest weren't counted."], "on HSE06": ["Our DFT code then relaxed the perfect cell and four of the defect's structures in HSE06, on the same lattice. The perfect cell's atoms moved by up to 0.01 Å, which gained 0.01 eV, and the defect's structures were given the same moves beforehand. The valence-band top and the gap of 4.54 eV are HSE06's by our DFT code for the crystal's own cell, whose atoms were relaxed likewise, but on a k-mesh and with its symmetry kept. That widened the gap by 0.01 eV.", "At each structure's end our DFT code searched for a lower electronic state, with the net spin free. The atoms were held in that search, so it can miss a state that is lower only once they have moved. For the states that count it found none more than 0.03 eV lower.", "With r²SCAN, VASP also relaxed the states that are stable or nearly so in a larger supercell, of 128 atoms whose images lie 12.0 Å apart, and corrected them likewise. That changed their energies by +0.02 eV at +1 and +0.03 eV at 0. HSE06 wasn't run in that cell, and its energies at those charges are given the same changes. Any other charge takes the change of the nearest one that was repeated without a trapped carrier. Where its own electron is spread and not trapped, that state takes the change of the one without it.", "As the Fermi level rises through the gap, the defect's charge goes from +1 to 0. (+1/0) isn't settled: at a charge of 0, the study in r²SCAN, with self-interaction taken out, traps its electron, and the hybrid binds it less than that study does, and by under 0.6 eV if at all, starting from a structure from that study. It isn't known whether the defect can turn negative.", "Counting from the valence-band top, the study from r²SCAN's energies, in HSE06's gap of 4.53 eV on r²SCAN's structure, has (+1/0) at 4.18 eV. That study's energy at a charge of 0 isn't plain r²SCAN's, whose self-interaction tends to spread a carrier. The trapped electron's energy is taken from its orbital, as calculated in the same structure without that carrier.", "At a charge of +1, it has 4 N at 2.02 to 2.06 Å, where In had 4 N at 2.07 to 2.10 Å.", "The defect's own relaxation in HSE06 gained 0.00 eV at +1 and 0.03 eV at −1. With self-interaction taken out, the study in r²SCAN traps an electron 0.35 eV from the conduction-band bottom, at a charge of 0. Methods can differ by half an eV or more on such a carrier, even on one structure.", "Where Zr has a partly filled d or f shell, its levels are less sure, since its starting structures and spins come from semilocal functionals, and a hybrid too can misplace such a shell.", "These further numbers aren't settled. A state at a charge of 0 isn't counted, since a carrier is bound less than in r²SCAN with its self-interaction taken out. If it is counted, then by HSE06's own states, at +1, 0 and −1, (+1/0) lies 0.04 eV inside the conduction band.", "No starting structure put a second electron into the first one's distortion, so a state with two may lie lower than any here, which would deepen its level or add one.", "HSE06 often makes so wide a gap too narrow, by a few tenths of an eV or, in the widest, by over 2 eV, so levels may lie further from one edge or both than is given, and one just inside the true gap may be missed."], "on DD-RSH-CAM": ["Our DFT code then relaxed the perfect cell and four of the defect's structures in DD-RSH-CAM, on the same lattice. The perfect cell's atoms moved by up to 0.01 Å, which gained 0.01 eV, and the defect's structures were given the same moves beforehand. The valence-band top and the gap of 5.22 eV are DD-RSH-CAM's by our DFT code for the crystal's own cell, whose atoms were relaxed likewise, but on a k-mesh and with its symmetry kept. That widened the gap by 0.01 eV. DD-RSH-CAM's share of exact exchange falls from 100% at short range to 22% at long range, which is the inverse of the crystal's electronic permittivity, and is half way between at 0.3 Å.", "At each structure's end our DFT code searched for a lower electronic state, with the net spin free. The atoms were held in that search, so it can miss a state that is lower only once they have moved. For the states that count it found none more than 0.03 eV lower.", "With r²SCAN, VASP also relaxed the states that are stable or nearly so in a larger supercell, of 128 atoms whose images lie 12.0 Å apart, and corrected them likewise. That changed their energies by +0.02 eV at +1 and +0.03 eV at 0. DD-RSH-CAM wasn't run in that cell, and its energies at those charges are given the same changes. Any other charge takes the change of the nearest one that was repeated without a trapped carrier. Where its own electron is spread and not trapped, that state takes the change of the one without it.", "As the Fermi level rises through the gap, the defect's charge goes from +1 to 0. (+1/0) isn't settled: at a charge of 0, the study in r²SCAN, with self-interaction taken out, traps its electron, and the hybrid binds it less than that study does, and by under 0.6 eV if at all, starting from a structure from that study. It isn't known whether the defect can turn negative.", "Counting from the valence-band top, the study from r²SCAN's energies, in HSE06's gap of 4.5 eV, has (+1/0) at 4.18 eV. That puts (+1/0) 0.35 eV below HSE06's conduction-band bottom. That study's energy at a charge of 0 isn't plain r²SCAN's, whose self-interaction tends to spread a carrier. The trapped electron's energy is taken from its orbital, as calculated in the same structure without that carrier.", "At a charge of +1, it has 4 N at 2.01 to 2.05 Å, where In had 4 N at 2.07 to 2.11 Å.", "The defect's own relaxation in DD-RSH-CAM gained 0.00 eV at +1 and 0.07 eV at −1. With self-interaction taken out, the study in r²SCAN traps an electron 0.35 eV from the conduction-band bottom, at a charge of 0. Methods can differ by half an eV or more on such a carrier, even on one structure.", "Where Zr has a partly filled d or f shell, its levels are less sure, since its starting structures and spins come from semilocal functionals, and a hybrid too can misplace such a shell.", "These further numbers aren't settled. A state at a charge of 0 isn't counted, since a carrier is bound less than in r²SCAN with its self-interaction taken out. If it is counted, then by DD-RSH-CAM's own states, at +1, 0 and −1, (+1/0) lies 0.08 eV below the conduction-band bottom.", "No starting structure put a second electron into the first one's distortion, so a state with two may lie lower than any here, which would deepen its level or add one."]}, "run_times": ["HSE06 single point, with a search for lower states, in our DFT code (64 atoms): 89 s on 8 vCPUs (AMD EPYC).", "HSE06 relaxation, with a search for lower states, in our DFT code, 5 runs (64 atoms): 68 to 1,030 s each on 8 vCPUs (AMD EPYC, Intel Xeon).", "HSE06 band edges of the host in our DFT code (16 atoms): 20 s on 16 vCPUs (AMD EPYC).", "HSE06 relaxation of the host's own cell in our DFT code (16 atoms): 82 s on 8 vCPUs (Intel Xeon).", "HSE06 band edges of the host in our DFT code (16 atoms): 69 s on 8 vCPUs (Intel Xeon).", "DD-RSH-CAM single point, with a search for lower states, in our DFT code (64 atoms): 201 s on 8 vCPUs (AMD EPYC).", "DD-RSH-CAM relaxation, with a search for lower states, in our DFT code, 5 runs (64 atoms): 85 to 1,584 s each on 8 vCPUs (AMD EPYC, Intel Xeon).", "DD-RSH-CAM band edges of the host in our DFT code (16 atoms): 29 s on 16 vCPUs (AMD EPYC).", "DD-RSH-CAM relaxation of the host's own cell in our DFT code (16 atoms): 123 s on 8 vCPUs (Intel Xeon).", "DD-RSH-CAM band edges of the host in our DFT code (16 atoms): 55 s on 8 vCPUs (Intel Xeon).", "HSE06 single point of a reference in our DFT code, 2 runs (1 to 2 atoms): 24 to 71 s each on 8 vCPUs (AMD EPYC, Intel Xeon).", "r²SCAN single point, with a search for lower states, in our DFT code, 3 runs (64 atoms): 17 to 94 s each on 8 vCPUs (AMD EPYC, Intel Xeon).", "r²SCAN single point of a reference in our DFT code, 2 runs (1 to 2 atoms): 5 to 12 s each on 8 vCPUs (AMD EPYC, Intel Xeon)."]}